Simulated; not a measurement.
{"formula": "ScZrPt2Zn2", "space_group": "P-3m1", "property": "electric field gradients and quadrupole couplings", "method": {"name": "r²SCAN", "program": "dft", "known_error": "These runs use's own PAW data, which differ from the ground state's."}, "notes": ["The gradients are for atoms at rest. Vzz is the tensor's principal value of largest size. A coupling is the size of eQVzz/h, for the isotope's tabulated quadrupole moment Q (Stone, IAEA, INDC(NDS)-0833, 2021).", "Spin–orbit coupling is left out, which can move the gradients at and beside Pt. In our tests it moved some heavy elements' by next to nothing, and Bi's in Bi₂Se₃ by over half.", "We haven't compared a gradient at Pt with measurement, so the known error doesn't cover it."], "caution": "Some of these results are doubtful; see the notes after them.", "structure": {"cell": {"a": 4.396, "c": 6.065}, "sites": [["Sc", "1a", 0, 0, 0], ["Zr", "1b", 0, 0, 0.5], ["Pt", "2d", "1/3", "2/3", 0.2537], ["Zn", "2d", "1/3", "2/3", 0.7568]], "relaxed_in": "r²SCAN", "starting_structure": "a calculated one from the Alexandria database"}, "values": {"sites": {"Sc": {"Vzz_1e21_V_per_m2": 0.29, "asymmetry": 0.0, "isotope": "45Sc", "quadrupole_coupling_size_MHz": 1.54, "highest_NQR_line_MHz": 0.329}, "Zr": {"Vzz_1e21_V_per_m2": 1.86, "asymmetry": 0.0, "isotope": "91Zr", "quadrupole_coupling_size_MHz": 7.94, "highest_NQR_line_MHz": 2.38}, "Pt": {"Vzz_1e21_V_per_m2": 40.6, "asymmetry": 0.0, "Vzz_axis": "along c"}, "Zn": {"Vzz_1e21_V_per_m2": 10.5, "asymmetry": 0.0, "isotope": "67Zn", "quadrupole_coupling_size_MHz": 30.8, "highest_NQR_line_MHz": 9.25}}}, "ground_state": {"method": "r²SCAN", "program": "dft", "energy_above_hull_meV_per_atom": 91, "magnetic_order": "none"}, "notes_on_the_results": {"notes": ["By Löwdin's projections in the DFT code, Pt's d orbitals hold 9.13 electrons, and dxy + dx²−y² − (dxz + dyz)/2 − dz² is −0.06, with z along the axis of Vzz. These counts move charge from anions to cations, so they compare only between sites with like neighbours, and to about 0.03 electron. A positive imbalance makes Vzz more positive, but uneven p orbitals, which aren't counted, often outweigh it.", "The gradient at Pt is what is left of large parts that cancel.", "At Sc, Zr and Zn, a coarser mesh of k-points may change the gradient by up to a quarter, or by 0.04 × 10²¹ V/m² where it is small."]}, "run_times": {"this_property": ["r²SCAN single point with electric field gradients (6 atoms, 4,500 k-points): 43 s on 4 vCPUs (Intel Xeon).", "r²SCAN single point with electric field gradients on a coarser k-mesh as a check (6 atoms, 2,304 k-points): 46 s on 4 vCPUs (Intel Xeon).", "r²SCAN single point (6 atoms, 972 k-points): 33 s on 4 vCPUs (Intel Xeon).", "Together these used 8.1 vCPU-minutes."]}}